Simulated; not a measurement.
{"formula": "LiTaO3", "space_group": "R3c", "property": "the band gap in the modified Becke–Johnson potential, a semilocal stand-in for a hybrid", "method": {"name": "the mBJ potential, starting from the crystal as relaxed in r²SCAN", "program": "VASP 6.6.1", "run_in": "mBJ", "in_general": "Tran and Blaha's potential (2009) is made for gaps. It is self-consistent on the ground state's structure and magnetic order, without spin–orbit coupling. In our tests against measured gaps, it erred by 0.2 eV without bias for 29 common s–p semiconductors, where r²SCAN was 0.55 too low. mBJ averaged 0.7 too low for wide-gap insulators, 0.4 for empty d shells and 1.3 for copper(I). Open d shells can be far off. VASP gives the potential and its levels, and our own scripts find the band edges.", "caveats": ["The authors of mBJ fitted its two parameters to the measured band gaps of 23 solids, and this crystal may have been among them."]}, "structure": {"cell": {"a": 5.136, "c": 13.8}, "sites": [["Li", "6a", 0, 0, 0], ["Ta", "6a", 0, 0, 0.2168], ["O", "18b", 0.0471, 0.3437, 0.2856]], "relaxed_in": "r²SCAN", "starting_structure": "a measured one from the Crystallography Open Database"}, "values": {"band_gap_in_mBJ_in_eV": 5.2, "excess_of_the_least_direct_gap_over_the_band_gap_in_mBJ_in_eV": 0.02}, "notes_on_the_results": {"notes": ["Band gap in mBJ, by VASP, on the structure that r²SCAN gave: 5.20 eV, indirect, from a point near k = (0, 0, 0.5) to Γ. At their nearest, the two edges' k-points lie 0.23 Å⁻¹ apart. The least direct gap is 5.22 eV, at Γ. Here k is in the reciprocal axes of the conventional cell.", "The potential's strength c, which follows from the cell's mean of |∇ρ|/ρ, is 1.44. Becke and Johnson's own potential has c = 1.", "Band gap in r²SCAN itself, by our DFT code in the ground state: 4.36 eV, indirect, from a point near k = (0.01, 0.03, 0.47) to Γ."]}, "run_times": {"this_calculation": ["VASP, mBJ ground state and band-edge search (10 atoms, 108 k-points): 75 s on 16 vCPUs (AMD EPYC)."]}}